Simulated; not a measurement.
{"formula": "YHfSbO6", "space_group": "P-31c", "property": "band gap", "method": {"name": "HSE06, without phonons or spin–orbit coupling, but for the values that name the coupling", "program": "dft", "known_error": "In our tests on crystals other than halides to which it gave 4 to 6 eV, HSE06 missed 14 measured band gaps by 0.4 eV on average, nearly always too narrow, and 28 edges of absorption by as much, either way."}, "notes": ["The change that spin–orbit coupling makes to the gap is from HSE06 made self-consistent with it.", "Coordinates of k are in the reciprocal axes of the conventional cell."], "values": {"band_gap_eV": 5.49, "gap_type": "direct", "valence_top_at": "Γ", "conduction_bottom_at": "Γ", "least_direct_gap_eV": 5.49, "band_gap_with_spin_orbit_eV": 5.49, "least_direct_gap_with_spin_orbit_eV": 5.49}, "structure": {"cell": {"a": 5.339, "c": 9.635}, "sites": [["Y", "2b", 0, 0, 0], ["Hf", "2c", "1/3", "2/3", 0.25], ["Sb", "2d", "2/3", "1/3", 0.25], ["O", "12i", 0.0139, 0.3627, 0.6369]], "relaxed_in": "r²SCAN", "starting_structure": "a calculated one from the Alexandria database"}, "ground_state": {"method": "r²SCAN", "program": "dft", "energy_above_hull_meV_per_atom": 72, "band_gap_eV": 4.38, "band_gap_with_spin_orbit_eV": 4.37, "magnetic_order": "none"}, "notes_on_the_results": {"notes": ["The valence bands are as high at a point near k = (0.25, 0, 0), to within 0.01 eV."]}, "run_times": {"this_property": ["HSE06 single point with band energies, 2 runs (18 atoms): 14 s (18 k-points, bands at 1 k-point) and 28 s (32 k-points, bands at 2 k-points) on 16 vCPUs (AMD EPYC).", "HSE06+SOC single point with band energies (18 atoms, 18 k-points, bands at 1 k-point): 80 s on 16 vCPUs (AMD EPYC).", "Together these used 33 vCPU-minutes."]}}